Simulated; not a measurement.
{"material": "amorphous Sc₀.₆Zr₀.₄O₁.₇ on GaN", "family": "amorphous insulators on GaN and silicon carbide", "design": {"channel": "GaN", "host": "Sc", "guest": "Zr", "share": 0.4, "nitrogen": 0}, "what": "one periodic stack of amorphous Sc₀.₆Zr₀.₄O₁.₇ and GaN(0001), with two interfaces", "formula": "Ga120Sc24Zr16H18N120O77", "method": "Quenched from the melt with the learned potential PET-MAD, and partly relaxed in r²SCAN with the channel's inner planes held. The barriers use this stack's line-up, HSE06 edges for the channel, and dielectric-dependent PBE0 edges for the vibrating glass. The channel is two mirrored halves, whose backs are capped with hydrogen and face each other across a gap.", "check_against_measurements": {"summary": "Barriers for holes were compared with 18 photoemission values from three groups, mostly of simple oxides on GaN. A change of insulator within one group's values was 0.63 eV off, against 1.03 eV for predicting no change, but among the metal oxides alone it was hardly better than predicting no change. Barriers for electrons failed the same check (1.6 eV off, no better than no change), and oxynitrides, the interface's own dipole and the other properties are unchecked.", "properties": {"barrier for holes": {"bar": "missed, with an error in a change of 0.63 eV, where 0.5 was allowed and predicting no change gives 1.03", "least_change_taken_as_resolved": "0.65 eV"}}, "failed": {"barrier for electrons": "an error in a change of 1.63 eV, against a bar of 0.50 and 1.60 for predicting no change"}}, "known_limit": "Against 12 measured cases on GaN and SiC, ten of this method's conduction edges were within about 0.8 eV, as often high as low. MgO's was about 3 eV too low, and that of an oxide of Al and Ti 1.5 eV too high. So a change in the barrier for electrons between insulators was no better than predicting none.", "caveats": ["By our own rule, a cell is partly crystallised if its cations' strongest Bragg peak is over half a perfect crystal's. Glassy ones have 0.15 to 0.4 of it, and some lie between.", "The hybrid's gaps of these glasses can miss those of real films by about 2 eV either way. Silica's is 9.9 eV against a measured 8.9 (Afanas'ev and Stesmans, 2000), and MgO's barriers on GaN are 2.3 eV for holes and 0.1 for electrons, against a measured 1.2 and 2.8 (Supardan and colleagues, 2019)."], "quench_ps": 14.1, "partly_crystallised": false, "strongest_bragg_peak_of_the_cations": 0.23, "barriers_ev": {"electrons": 1.397, "holes": 1.085}, "r2scan_gap_at_one_k_point_ev": 2.192, "largest_force_left_ev_angstrom": 0.071, "structure_from_learned_potential": {"lattice_angstrom": [[9.567, 5.524, 0.0], [-9.567, 5.524, 0.0], [0.0, 0.0, 44.553]], "sites_fractional": [["Ga", 0.9997, 0.502, 0.6304], ["Ga", 0.1694, 0.8371, 0.6306], ["Ga", 0.0021, 0.0001, 0.6285], ["Ga", 0.1629, 0.3336, 0.6303], ["Ga", 0.3383, 0.6731, 0.6332], ["Ga", 0.3312, 0.1688, 0.6302], ["Ga", 0.5018, 0.5008, 0.6305], ["Ga", 0.6615, 0.8285, 0.6278], ["Ga", 0.4978, 0.0032, 0.6295], ["Ga", 0.6654, 0.3313, 0.6282], ["Ga", 0.8358, 0.6676, 0.6289], ["Ga", 0.8302, 0.1642, 0.6258], ["N", 0.1693, 0.6686, 0.6172], ["N", 0.3304, 0.0028, 0.615], ["N", 0.165, 0.1695, 0.615], ["N", 0.3342, 0.5031, 0.6176], ["N", 0.4989, 0.8363, 0.6151], ["N", 0.4983, 0.3339, 0.6155], ["N", 0.667, 0.6637, 0.615], ["N", 0.832, 0.9956, 0.6146], ["N", 0.6643, 0.1661, 0.6141], ["N", 0.8335, 0.4992, 0.6151], ["N", 0.0019, 0.8328, 0.6151], ["N", 0.9992, 0.3359, 0.6151], ["Ga", 0.1677, 0.6672, 0.5725], ["Ga", 0.3327, 0.0004, 0.5716], ["Ga", 0.1668, 0.1674, 0.5714], ["Ga", 0.3337, 0.501, 0.5726], ["Ga", 0.4992, 0.8335, 0.5716], ["Ga", 0.4993, 0.3334, 0.5716], ["Ga", 0.6666, 0.6657, 0.5712], ["Ga", 0.8333, 0.9988, 0.5709], ["Ga", 0.6656, 0.1663, 0.5707], ["Ga", 0.8338, 0.4998, 0.5713], ["Ga", 0.0007, 0.8332, 0.5714], ["Ga", 0.0009, 0.3346, 0.5713], ["N", 0.0, 0.5, 0.5571], ["N", 0.1667, 0.8333, 0.5571], ["N", 0.0, 0.0, 0.5571], ["N", 0.1667, 0.3333, 0.5571], ["N", 0.3333, 0.6667, 0.5571], ["N", 0.3333, 0.1667, 0.5571], ["N", 0.5, 0.5, 0.5571], ["N", 0.6667, 0.8333, 0.5571], ["N", 0.5, 0.0, 0.5571], ["N", 0.6667, 0.3333, 0.5571], ["N", 0.8333, 0.6667, 0.5571], ["N", 0.8333, 0.1667, 0.5571], ["Ga", 0.0, 0.5, 0.5132], ["Ga", 0.1667, 0.8333, 0.5132], ["Ga", 0.0, 0.0, 0.5132], ["Ga", 0.1667, 0.3333, 0.5132], ["Ga", 0.3333, 0.6667, 0.5132], ["Ga", 0.3333, 0.1667, 0.5132], ["Ga", 0.5, 0.5, 0.5132], ["Ga", 0.6667, 0.8333, 0.5132], ["Ga", 0.5, 0.0, 0.5132], ["Ga", 0.6667, 0.3333, 0.5132], ["Ga", 0.8333, 0.6667, 0.5132], ["Ga", 0.8333, 0.1667, 0.5132], ["N", 0.1667, 0.6667, 0.4988], ["N", 0.3333, 1.0, 0.4988], ["N", 0.1667, 0.1667, 0.4988], ["N", 0.3333, 0.5, 0.4988], ["N", 0.5, 0.8333, 0.4988], ["N", 0.5, 0.3333, 0.4988], ["N", 0.6667, 0.6667, 0.4988], ["N", 0.8333, 1.0, 0.4988], ["N", 0.6667, 0.1667, 0.4988], ["N", 0.8333, 0.5, 0.4988], ["N", 0.0, 0.8333, 0.4988], ["N", 1.0, 0.3333, 0.4988], ["Ga", 0.1667, 0.6667, 0.4549], ["Ga", 0.3333, 1.0, 0.4549], ["Ga", 0.1667, 0.1667, 0.4549], ["Ga", 0.3333, 0.5, 0.4549], ["Ga", 0.5, 0.8333, 0.4549], ["Ga", 0.5, 0.3333, 0.4549], ["Ga", 0.6667, 0.6667, 0.4549], ["Ga", 0.8333, 1.0, 0.4549], ["Ga", 0.6667, 0.1667, 0.4549], ["Ga", 0.8333, 0.5, 0.4549], ["Ga", 0.0, 0.8333, 0.4549], ["Ga", 1.0, 0.3333, 0.4549], ["N", 0.0, 0.5, 0.4405], ["N", 0.1667, 0.8333, 0.4405], ["N", 0.0, 0.0, 0.4405], ["N", 0.1667, 0.3333, 0.4405], ["N", 0.3333, 0.6667, 0.4405], ["N", 0.3333, 0.1667, 0.4405], ["N", 0.5, 0.5, 0.4405], ["N", 0.6667, 0.8333, 0.4405], ["N", 0.5, 0.0, 0.4405], ["N", 0.6667, 0.3333, 0.4405], ["N", 0.8333, 0.6667, 0.4405], ["N", 0.8333, 0.1667, 0.4405], ["Ga", 0.0, 0.5, 0.3966], ["Ga", 0.1667, 0.8333, 0.3966], ["Ga", 0.0, 0.0, 0.3966], ["Ga", 0.1667, 0.3333, 0.3966], ["Ga", 0.3333, 0.6667, 0.3966], ["Ga", 0.3333, 0.1667, 0.3966], ["Ga", 0.5, 0.5, 0.3966], ["Ga", 0.6667, 0.8333, 0.3966], ["Ga", 0.5, 0.0, 0.3966], ["Ga", 0.6667, 0.3333, 0.3966], ["Ga", 0.8333, 0.6667, 0.3966], ["Ga", 0.8333, 0.1667, 0.3966], ["N", 0.1667, 0.6667, 0.3822], ["N", 0.3333, 1.0, 0.3822], ["N", 0.1667, 0.1667, 0.3822], ["N", 0.3333, 0.5, 0.3822], ["N", 0.5, 0.8333, 0.3822], ["N", 0.5, 0.3333, 0.3822], ["N", 0.6667, 0.6667, 0.3822], ["N", 0.8333, 1.0, 0.3822], ["N", 0.6667, 0.1667, 0.3822], ["N", 0.8333, 0.5, 0.3822], ["N", 0.0, 0.8333, 0.3822], ["N", 1.0, 0.3333, 0.3822], ["H", 0.3333, 1.0, 0.3593], ["H", 0.1667, 0.1667, 0.3593], ["H", 0.3333, 0.5, 0.3593], ["H", 0.5, 0.8333, 0.3593], ["H", 0.6667, 0.6667, 0.3593], ["H", 0.6667, 0.1667, 0.3593], ["H", 0.8333, 0.5, 0.3593], ["H", 0.0, 0.8333, 0.3593], ["H", 1.0, 0.3333, 0.3593], ["Ga", 0.9994, 0.4966, 0.9998], ["Ga", 0.1671, 0.8269, 0.0015], ["Ga", 0.0009, 0.9953, 0.9995], ["Ga", 0.1722, 0.3314, 0.9978], ["Ga", 0.3368, 0.6626, 0.0008], ["Ga", 0.3357, 0.1629, 0.0012], ["Ga", 0.5033, 0.4948, 0.0004], ["Ga", 0.6689, 0.8282, 0.0004], ["Ga", 0.5034, 0.997, 0.9998], ["Ga", 0.6709, 0.3315, 0.9987], ["Ga", 0.834, 0.6606, 0.0016], ["Ga", 0.8369, 0.1618, 0.997], ["N", 0.1682, 0.6602, 0.0147], ["N", 0.3356, 0.995, 0.0147], ["N", 0.1677, 0.1635, 0.0137], ["N", 0.3359, 0.4956, 0.0142], ["N", 0.5022, 0.83, 0.0142], ["N", 0.5039, 0.3293, 0.0147], ["N", 0.6672, 0.6621, 0.0148], ["N", 0.8351, 0.9972, 0.0143], ["N", 0.6716, 0.1649, 0.0128], ["N", 0.8346, 0.4951, 0.0151], ["N", 0.0014, 0.8298, 0.0145], ["N", 0.0026, 0.3297, 0.0122], ["Ga", 0.1667, 0.6654, 0.0584], ["Ga", 0.334, 0.9995, 0.0584], ["Ga", 0.1666, 0.1666, 0.0578], ["Ga", 0.3333, 0.4989, 0.0581], ["Ga", 0.5004, 0.8331, 0.0582], ["Ga", 0.5011, 0.3331, 0.0583], ["Ga", 0.6664, 0.6661, 0.0585], ["Ga", 0.8337, 0.0002, 0.0579], ["Ga", 0.668, 0.1669, 0.0574], ["Ga", 0.8333, 0.4989, 0.0585], ["Ga", 0.0003, 0.8335, 0.0584], ["Ga", 0.0002, 0.3323, 0.0571], ["N", 0.0, 0.5, 0.0727], ["N", 0.1667, 0.8333, 0.0727], ["N", 0.0, 0.0, 0.0727], ["N", 0.1667, 0.3333, 0.0727], ["N", 0.3333, 0.6667, 0.0727], ["N", 0.3333, 0.1667, 0.0727], ["N", 0.5, 0.5, 0.0727], ["N", 0.6667, 0.8333, 0.0727], ["N", 0.5, 0.0, 0.0727], ["N", 0.6667, 0.3333, 0.0727], ["N", 0.8333, 0.6667, 0.0727], ["N", 0.8333, 0.1667, 0.0727], ["Ga", 0.0, 0.5, 0.1166], ["Ga", 0.1667, 0.8333, 0.1166], ["Ga", 0.0, 0.0, 0.1166], ["Ga", 0.1667, 0.3333, 0.1166], ["Ga", 0.3333, 0.6667, 0.1166], ["Ga", 0.3333, 0.1667, 0.1166], ["Ga", 0.5, 0.5, 0.1166], ["Ga", 0.6667, 0.8333, 0.1166], ["Ga", 0.5, 0.0, 0.1166], ["Ga", 0.6667, 0.3333, 0.1166], ["Ga", 0.8333, 0.6667, 0.1166], ["Ga", 0.8333, 0.1667, 0.1166], ["N", 0.1667, 0.6667, 0.131], ["N", 0.3333, 1.0, 0.131], ["N", 0.1667, 0.1667, 0.131], ["N", 0.3333, 0.5, 0.131], ["N", 0.5, 0.8333, 0.131], ["N", 0.5, 0.3333, 0.131], ["N", 0.6667, 0.6667, 0.131], ["N", 0.8333, 1.0, 0.131], ["N", 0.6667, 0.1667, 0.131], ["N", 0.8333, 0.5, 0.131], ["N", 0.0, 0.8333, 0.131], ["N", 1.0, 0.3333, 0.131], ["Ga", 0.1667, 0.6667, 0.1749], ["Ga", 0.3333, 1.0, 0.1749], ["Ga", 0.1667, 0.1667, 0.1749], ["Ga", 0.3333, 0.5, 0.1749], ["Ga", 0.5, 0.8333, 0.1749], ["Ga", 0.5, 0.3333, 0.1749], ["Ga", 0.6667, 0.6667, 0.1749], ["Ga", 0.8333, 1.0, 0.1749], ["Ga", 0.6667, 0.1667, 0.1749], ["Ga", 0.8333, 0.5, 0.1749], ["Ga", 0.0, 0.8333, 0.1749], ["Ga", 1.0, 0.3333, 0.1749], ["N", 0.0, 0.5, 0.1892], ["N", 0.1667, 0.8333, 0.1892], ["N", 0.0, 0.0, 0.1892], ["N", 0.1667, 0.3333, 0.1892], ["N", 0.3333, 0.6667, 0.1892], ["N", 0.3333, 0.1667, 0.1892], ["N", 0.5, 0.5, 0.1892], ["N", 0.6667, 0.8333, 0.1892], ["N", 0.5, 0.0, 0.1892], ["N", 0.6667, 0.3333, 0.1892], ["N", 0.8333, 0.6667, 0.1892], ["N", 0.8333, 0.1667, 0.1892], ["Ga", 0.0, 0.5, 0.2332], ["Ga", 0.1667, 0.8333, 0.2332], ["Ga", 0.0, 0.0, 0.2332], ["Ga", 0.1667, 0.3333, 0.2332], ["Ga", 0.3333, 0.6667, 0.2332], ["Ga", 0.3333, 0.1667, 0.2332], ["Ga", 0.5, 0.5, 0.2332], ["Ga", 0.6667, 0.8333, 0.2332], ["Ga", 0.5, 0.0, 0.2332], ["Ga", 0.6667, 0.3333, 0.2332], ["Ga", 0.8333, 0.6667, 0.2332], ["Ga", 0.8333, 0.1667, 0.2332], ["N", 0.1667, 0.6667, 0.2475], ["N", 0.3333, 1.0, 0.2475], ["N", 0.1667, 0.1667, 0.2475], ["N", 0.3333, 0.5, 0.2475], ["N", 0.5, 0.8333, 0.2475], ["N", 0.5, 0.3333, 0.2475], ["N", 0.6667, 0.6667, 0.2475], ["N", 0.8333, 1.0, 0.2475], ["N", 0.6667, 0.1667, 0.2475], ["N", 0.8333, 0.5, 0.2475], ["N", 0.0, 0.8333, 0.2475], ["N", 1.0, 0.3333, 0.2475], ["H", 0.3333, 1.0, 0.2704], ["H", 0.1667, 0.1667, 0.2704], ["H", 0.3333, 0.5, 0.2704], ["H", 0.5, 0.8333, 0.2704], ["H", 0.6667, 0.6667, 0.2704], ["H", 0.6667, 0.1667, 0.2704], ["H", 0.8333, 0.5, 0.2704], ["H", 0.0, 0.8333, 0.2704], ["H", 1.0, 0.3333, 0.2704], ["O", 0.9993, 0.9878, 0.6701], ["O", 0.1816, 0.7187, 0.7256], ["O", 0.7854, 0.9891, 0.8476], ["Sc", 0.9787, 0.6842, 0.8682], ["O", 0.3651, 0.0596, 0.8385], ["Zr", 0.2152, 0.6559, 0.8197], ["O", 0.6589, 0.1523, 0.8321], ["O", 0.0148, 0.5742, 0.9011], ["Sc", 0.4978, 0.3126, 0.9351], ["O", 0.1536, 0.2835, 0.7919], ["O", 0.6789, 0.3519, 0.957], ["O", 0.8713, 0.7005, 0.9046], ["Sc", 0.8368, 0.8183, 0.9358], ["O", 0.182, 0.3291, 0.9557], ["Sc", 0.1685, 0.0153, 0.6968], ["O", 0.2169, 0.4973, 0.8445], ["Sc", 0.6689, 0.9789, 0.9365], ["O", 0.9884, 0.9863, 0.9579], ["Sc", 0.813, 0.1064, 0.8108], ["O", 0.0836, 0.5871, 0.7777], ["Zr", 0.0531, 0.1989, 0.7563], ["O", 0.2022, 0.1882, 0.7275], ["O", 0.6478, 0.4388, 0.9046], ["O", 0.6561, 0.3284, 0.6698], ["O", 0.1719, 0.8443, 0.6732], ["O", 0.8394, 0.1399, 0.9549], ["O", 0.4339, 0.3676, 0.7807], ["Sc", 0.2966, 0.1921, 0.8752], ["O", 0.5135, 0.5028, 0.6736], ["O", 0.7934, 0.9298, 0.9048], ["O", 0.8163, 0.3462, 0.8796], ["O", 0.7888, 0.2795, 0.7205], ["O", 0.3752, 0.712, 0.674], ["Zr", 0.9071, 0.4227, 0.7584], ["Sc", 0.7986, 0.3803, 0.8347], ["Sc", 0.153, 0.9577, 0.8234], ["O", 0.1805, 0.8034, 0.8501], ["O", 0.119, 0.0919, 0.9023], ["O", 0.8245, 0.6525, 0.9603], ["Sc", 0.3377, 0.9859, 0.9396], ["O", 0.6974, 0.6585, 0.7819], ["Zr", 0.5326, 0.6871, 0.7056], ["O", 0.9681, 0.7851, 0.7881], ["O", 0.422, 0.3768, 0.8472], ["O", 0.6595, 0.8115, 0.6691], ["Sc", 0.2612, 0.5891, 0.749], ["Sc", 0.829, 0.9798, 0.6865], ["O", 0.2057, 0.017, 0.7795], ["Sc", 0.3151, 0.4225, 0.8139], ["Zr", 0.1707, 0.6495, 0.9344], ["Zr", 0.9603, 0.3148, 0.6943], ["O", 0.5156, 0.6441, 0.8989], ["O", 0.0108, 0.8422, 0.7262], ["Sc", 0.1376, 0.8139, 0.7635], ["Sc", 0.7292, 0.0506, 0.7455], ["O", 0.8445, 0.6494, 0.6705], ["O", 0.0078, 0.5451, 0.8399], ["Sc", 0.7698, 0.1504, 0.8733], ["Zr", 0.8292, 0.5192, 0.9293], ["O", 0.4002, 0.1099, 0.9006], ["Sc", 0.3114, 0.3454, 0.6954], ["Zr", 0.3714, 0.8645, 0.7026], ["O", 0.3523, 0.1537, 0.9602], ["Zr", 0.57, 0.5171, 0.8735], ["Zr", 0.8448, 0.8101, 0.7537], ["Sc", 0.5709, 0.1752, 0.7034], ["O", 0.765, 0.5473, 0.8468], ["O", 0.9203, 0.13, 0.718], ["O", 0.5078, 0.9911, 0.9576], ["O", 0.4345, 0.7583, 0.7316], ["O", 0.9699, 0.2181, 0.8915], ["O", 0.6292, 0.6868, 0.845], ["O", 0.0747, 0.3987, 0.7345], ["O", 0.6732, 0.8243, 0.9587], ["O", 0.958, 0.8456, 0.8485], ["Sc", 0.3531, 0.1688, 0.7567], ["O", 0.991, 0.5171, 0.958], ["O", 0.856, 0.541, 0.7276], ["O", 0.5728, 0.0103, 0.7192], ["O", 0.4885, 0.4717, 0.9589], ["O", 0.7269, 0.8694, 0.7254], ["O", 0.2006, 0.5056, 0.9079], ["O", 0.4772, 0.0203, 0.6695], ["O", 0.308, 0.181, 0.6711], ["O", 0.2843, 0.8236, 0.9082], ["O", 0.1426, 0.1129, 0.8435], ["O", 0.2973, 0.8398, 0.7919], ["Zr", 0.4888, 0.0226, 0.8032], ["O", 0.5429, 0.3342, 0.725], ["Sc", 0.6063, 0.8253, 0.8696], ["Zr", 0.6192, 0.4611, 0.765], ["O", 0.8303, 0.1511, 0.6669], ["O", 0.9212, 0.278, 0.8368], ["O", 0.3231, 0.5883, 0.7912], ["O", 0.3625, 0.5059, 0.7224], ["O", 0.3344, 0.0247, 0.721], ["Sc", 0.7962, 0.711, 0.8223], ["Sc", 0.031, 0.1635, 0.9333], ["Sc", 0.0171, 0.6764, 0.6977], ["O", 0.636, 0.9838, 0.7858], ["O", 0.8785, 0.2312, 0.7723], ["O", 0.44, 0.8289, 0.8443], ["O", 0.587, 0.9885, 0.8925], ["O", 0.5146, 0.1586, 0.7731], ["O", 0.6599, 0.6145, 0.7269], ["Sc", 0.9694, 0.0206, 0.8708], ["O", 0.8986, 0.0022, 0.7723], ["O", 0.3816, 0.3618, 0.9047], ["Zr", 0.364, 0.5074, 0.9301], ["O", 0.996, 0.499, 0.6729], ["Zr", 0.0457, 0.4207, 0.8738], ["Zr", 0.6896, 0.4956, 0.695], ["Zr", 0.3834, 0.9398, 0.8719], ["O", 0.3279, 0.6417, 0.9585], ["O", 0.7628, 0.4223, 0.7872], ["O", 0.1485, 0.3361, 0.6723], ["O", 0.181, 0.816, 0.9602]]}, "structure_after_r2scan": {"lattice_angstrom": [[9.567, 5.524, 0.0], [-9.567, 5.524, 0.0], [0.0, 0.0, 44.553]], "sites_fractional": [["Ga", 0.9999, 0.5027, 0.63], ["Ga", 0.1693, 0.8384, 0.6312], ["Ga", 0.0023, 0.0017, 0.6285], ["Ga", 0.1637, 0.335, 0.63], ["Ga", 0.3393, 0.6763, 0.6339], ["Ga", 0.3321, 0.1697, 0.6309], ["Ga", 0.5023, 0.5028, 0.6304], ["Ga", 0.6632, 0.831, 0.6287], ["Ga", 0.4978, 0.0048, 0.6308], ["Ga", 0.6675, 0.3353, 0.6282], ["Ga", 0.8364, 0.6689, 0.629], ["Ga", 0.8296, 0.1646, 0.6274], ["N", 0.1701, 0.6704, 0.6174], ["N", 0.3314, 0.0037, 0.6156], ["N", 0.1665, 0.1709, 0.6151], ["N", 0.3346, 0.5055, 0.6177], ["N", 0.5004, 0.8389, 0.6157], ["N", 0.4989, 0.3353, 0.6157], ["N", 0.6679, 0.6661, 0.6152], ["N", 0.8326, 0.9981, 0.6149], ["N", 0.6646, 0.1676, 0.6149], ["N", 0.8349, 0.5019, 0.6147], ["N", 0.0025, 0.8345, 0.6153], ["N", 0.9982, 0.3351, 0.6154], ["Ga", 0.168, 0.6677, 0.5726], ["Ga", 0.3329, 0.0005, 0.5719], ["Ga", 0.1671, 0.1675, 0.5716], ["Ga", 0.3337, 0.5015, 0.5727], ["Ga", 0.4994, 0.8341, 0.572], ["Ga", 0.4992, 0.3334, 0.5717], ["Ga", 0.6668, 0.6662, 0.5714], ["Ga", 0.8333, 0.9993, 0.5712], ["Ga", 0.6656, 0.1662, 0.5712], ["Ga", 0.8338, 0.5003, 0.5712], ["Ga", 0.0008, 0.8333, 0.5715], ["Ga", 0.0002, 0.334, 0.5715], ["N", 0.0, 0.5, 0.5571], ["N", 0.1667, 0.8333, 0.5571], ["N", 0.0, 0.0, 0.5571], ["N", 0.1667, 0.3333, 0.5571], ["N", 0.3333, 0.6667, 0.5571], ["N", 0.3333, 0.1667, 0.5571], ["N", 0.5, 0.5, 0.5571], ["N", 0.6667, 0.8333, 0.5571], ["N", 0.5, 0.0, 0.5571], ["N", 0.6667, 0.3333, 0.5571], ["N", 0.8333, 0.6667, 0.5571], ["N", 0.8333, 0.1667, 0.5571], ["Ga", 0.0, 0.5, 0.5132], ["Ga", 0.1667, 0.8333, 0.5132], ["Ga", 0.0, 0.0, 0.5132], ["Ga", 0.1667, 0.3333, 0.5132], ["Ga", 0.3333, 0.6667, 0.5132], ["Ga", 0.3333, 0.1667, 0.5132], ["Ga", 0.5, 0.5, 0.5132], ["Ga", 0.6667, 0.8333, 0.5132], ["Ga", 0.5, 0.0, 0.5132], ["Ga", 0.6667, 0.3333, 0.5132], ["Ga", 0.8333, 0.6667, 0.5132], ["Ga", 0.8333, 0.1667, 0.5132], ["N", 0.1667, 0.6667, 0.4988], ["N", 0.3333, 1.0, 0.4988], ["N", 0.1667, 0.1667, 0.4988], ["N", 0.3333, 0.5, 0.4988], ["N", 0.5, 0.8333, 0.4988], ["N", 0.5, 0.3333, 0.4988], ["N", 0.6667, 0.6667, 0.4988], ["N", 0.8333, 1.0, 0.4988], ["N", 0.6667, 0.1667, 0.4988], ["N", 0.8333, 0.5, 0.4988], ["N", 0.0, 0.8333, 0.4988], ["N", 1.0, 0.3333, 0.4988], ["Ga", 0.1667, 0.6667, 0.4549], ["Ga", 0.3333, 1.0, 0.4549], ["Ga", 0.1667, 0.1667, 0.4549], ["Ga", 0.3333, 0.5, 0.4549], ["Ga", 0.5, 0.8333, 0.4549], ["Ga", 0.5, 0.3333, 0.4549], ["Ga", 0.6667, 0.6667, 0.4549], ["Ga", 0.8333, 1.0, 0.4549], ["Ga", 0.6667, 0.1667, 0.4549], ["Ga", 0.8333, 0.5, 0.4549], ["Ga", 0.0, 0.8333, 0.4549], ["Ga", 1.0, 0.3333, 0.4549], ["N", 0.0, 0.5, 0.4405], ["N", 0.1667, 0.8333, 0.4405], ["N", 0.0, 0.0, 0.4405], ["N", 0.1667, 0.3333, 0.4405], ["N", 0.3333, 0.6667, 0.4405], ["N", 0.3333, 0.1667, 0.4405], ["N", 0.5, 0.5, 0.4405], ["N", 0.6667, 0.8333, 0.4405], ["N", 0.5, 0.0, 0.4405], ["N", 0.6667, 0.3333, 0.4405], ["N", 0.8333, 0.6667, 0.4405], ["N", 0.8333, 0.1667, 0.4405], ["Ga", 0.0, 0.5, 0.3966], ["Ga", 0.1667, 0.8333, 0.3966], ["Ga", 0.0, 0.0, 0.3966], ["Ga", 0.1667, 0.3333, 0.3966], ["Ga", 0.3333, 0.6667, 0.3966], ["Ga", 0.3333, 0.1667, 0.3966], ["Ga", 0.5, 0.5, 0.3966], ["Ga", 0.6667, 0.8333, 0.3966], ["Ga", 0.5, 0.0, 0.3966], ["Ga", 0.6667, 0.3333, 0.3966], ["Ga", 0.8333, 0.6667, 0.3966], ["Ga", 0.8333, 0.1667, 0.3966], ["N", 0.1667, 0.6667, 0.3822], ["N", 0.3333, 1.0, 0.3822], ["N", 0.1667, 0.1667, 0.3822], ["N", 0.3333, 0.5, 0.3822], ["N", 0.5, 0.8333, 0.3822], ["N", 0.5, 0.3333, 0.3822], ["N", 0.6667, 0.6667, 0.3822], ["N", 0.8333, 1.0, 0.3822], ["N", 0.6667, 0.1667, 0.3822], ["N", 0.8333, 0.5, 0.3822], ["N", 0.0, 0.8333, 0.3822], ["N", 1.0, 0.3333, 0.3822], ["H", 0.3333, 1.0, 0.3593], ["H", 0.1667, 0.1667, 0.3593], ["H", 0.3333, 0.5, 0.3593], ["H", 0.5, 0.8333, 0.3593], ["H", 0.6667, 0.6667, 0.3593], ["H", 0.6667, 0.1667, 0.3593], ["H", 0.8333, 0.5, 0.3593], ["H", 0.0, 0.8333, 0.3593], ["H", 1.0, 0.3333, 0.3593], ["Ga", 0.9969, 0.4988, 0.9993], ["Ga", 0.1654, 0.8296, 0.0018], ["Ga", 0.9997, 0.9981, 0.9995], ["Ga", 0.1693, 0.333, 0.9971], ["Ga", 0.3338, 0.6642, 0.0007], ["Ga", 0.3345, 0.166, 0.0015], ["Ga", 0.4998, 0.4965, 0.9999], ["Ga", 0.6671, 0.8301, 0.0004], ["Ga", 0.502, 0.9989, 0.0003], ["Ga", 0.668, 0.334, 0.998], ["Ga", 0.8317, 0.6625, 0.0012], ["Ga", 0.8346, 0.1642, 0.9976], ["N", 0.1659, 0.6622, 0.0147], ["N", 0.3343, 0.9975, 0.0149], ["N", 0.1664, 0.1663, 0.0137], ["N", 0.333, 0.497, 0.014], ["N", 0.5002, 0.8311, 0.0143], ["N", 0.5027, 0.3325, 0.0146], ["N", 0.6649, 0.6633, 0.0146], ["N", 0.8333, 0.9989, 0.0144], ["N", 0.6696, 0.1678, 0.013], ["N", 0.8323, 0.4969, 0.0147], ["N", 0.9992, 0.8315, 0.0145], ["N", 0.001, 0.3324, 0.0122], ["Ga", 0.1663, 0.6655, 0.0583], ["Ga", 0.3339, 0.9998, 0.0585], ["Ga", 0.1663, 0.167, 0.0577], ["Ga", 0.3329, 0.4989, 0.0578], ["Ga", 0.5001, 0.8331, 0.0582], ["Ga", 0.5012, 0.3337, 0.0581], ["Ga", 0.6661, 0.6661, 0.0583], ["Ga", 0.8334, 0.0004, 0.0579], ["Ga", 0.6678, 0.1676, 0.0573], ["Ga", 0.833, 0.4991, 0.0582], ["Ga", 0.9997, 0.8335, 0.0583], ["Ga", 0.0003, 0.333, 0.057], ["N", 0.0, 0.5, 0.0727], ["N", 0.1667, 0.8333, 0.0727], ["N", 0.0, 0.0, 0.0727], ["N", 0.1667, 0.3333, 0.0727], ["N", 0.3333, 0.6667, 0.0727], ["N", 0.3333, 0.1667, 0.0727], ["N", 0.5, 0.5, 0.0727], ["N", 0.6667, 0.8333, 0.0727], ["N", 0.5, 0.0, 0.0727], ["N", 0.6667, 0.3333, 0.0727], ["N", 0.8333, 0.6667, 0.0727], ["N", 0.8333, 0.1667, 0.0727], ["Ga", 0.0, 0.5, 0.1166], ["Ga", 0.1667, 0.8333, 0.1166], ["Ga", 0.0, 0.0, 0.1166], ["Ga", 0.1667, 0.3333, 0.1166], ["Ga", 0.3333, 0.6667, 0.1166], ["Ga", 0.3333, 0.1667, 0.1166], ["Ga", 0.5, 0.5, 0.1166], ["Ga", 0.6667, 0.8333, 0.1166], ["Ga", 0.5, 0.0, 0.1166], ["Ga", 0.6667, 0.3333, 0.1166], ["Ga", 0.8333, 0.6667, 0.1166], ["Ga", 0.8333, 0.1667, 0.1166], ["N", 0.1667, 0.6667, 0.131], ["N", 0.3333, 1.0, 0.131], ["N", 0.1667, 0.1667, 0.131], ["N", 0.3333, 0.5, 0.131], ["N", 0.5, 0.8333, 0.131], ["N", 0.5, 0.3333, 0.131], ["N", 0.6667, 0.6667, 0.131], ["N", 0.8333, 1.0, 0.131], ["N", 0.6667, 0.1667, 0.131], ["N", 0.8333, 0.5, 0.131], ["N", 0.0, 0.8333, 0.131], ["N", 1.0, 0.3333, 0.131], ["Ga", 0.1667, 0.6667, 0.1749], ["Ga", 0.3333, 1.0, 0.1749], ["Ga", 0.1667, 0.1667, 0.1749], ["Ga", 0.3333, 0.5, 0.1749], ["Ga", 0.5, 0.8333, 0.1749], ["Ga", 0.5, 0.3333, 0.1749], ["Ga", 0.6667, 0.6667, 0.1749], ["Ga", 0.8333, 1.0, 0.1749], ["Ga", 0.6667, 0.1667, 0.1749], ["Ga", 0.8333, 0.5, 0.1749], ["Ga", 0.0, 0.8333, 0.1749], ["Ga", 1.0, 0.3333, 0.1749], ["N", 0.0, 0.5, 0.1892], ["N", 0.1667, 0.8333, 0.1892], ["N", 0.0, 0.0, 0.1892], ["N", 0.1667, 0.3333, 0.1892], ["N", 0.3333, 0.6667, 0.1892], ["N", 0.3333, 0.1667, 0.1892], ["N", 0.5, 0.5, 0.1892], ["N", 0.6667, 0.8333, 0.1892], ["N", 0.5, 0.0, 0.1892], ["N", 0.6667, 0.3333, 0.1892], ["N", 0.8333, 0.6667, 0.1892], ["N", 0.8333, 0.1667, 0.1892], ["Ga", 0.0, 0.5, 0.2332], ["Ga", 0.1667, 0.8333, 0.2332], ["Ga", 0.0, 0.0, 0.2332], ["Ga", 0.1667, 0.3333, 0.2332], ["Ga", 0.3333, 0.6667, 0.2332], ["Ga", 0.3333, 0.1667, 0.2332], ["Ga", 0.5, 0.5, 0.2332], ["Ga", 0.6667, 0.8333, 0.2332], ["Ga", 0.5, 0.0, 0.2332], ["Ga", 0.6667, 0.3333, 0.2332], ["Ga", 0.8333, 0.6667, 0.2332], ["Ga", 0.8333, 0.1667, 0.2332], ["N", 0.1667, 0.6667, 0.2475], ["N", 0.3333, 1.0, 0.2475], ["N", 0.1667, 0.1667, 0.2475], ["N", 0.3333, 0.5, 0.2475], ["N", 0.5, 0.8333, 0.2475], ["N", 0.5, 0.3333, 0.2475], ["N", 0.6667, 0.6667, 0.2475], ["N", 0.8333, 1.0, 0.2475], ["N", 0.6667, 0.1667, 0.2475], ["N", 0.8333, 0.5, 0.2475], ["N", 0.0, 0.8333, 0.2475], ["N", 1.0, 0.3333, 0.2475], ["H", 0.3333, 1.0, 0.2704], ["H", 0.1667, 0.1667, 0.2704], ["H", 0.3333, 0.5, 0.2704], ["H", 0.5, 0.8333, 0.2704], ["H", 0.6667, 0.6667, 0.2704], ["H", 0.6667, 0.1667, 0.2704], ["H", 0.8333, 0.5, 0.2704], ["H", 0.0, 0.8333, 0.2704], ["H", 1.0, 0.3333, 0.2704], ["O", 0.9995, 0.9934, 0.67], ["O", 0.1748, 0.7197, 0.7258], ["O", 0.7756, 0.0034, 0.8488], ["Sc", 0.9773, 0.7025, 0.8683], ["O", 0.3501, 0.0815, 0.8408], ["Zr", 0.207, 0.6772, 0.8196], ["O", 0.6483, 0.1695, 0.8348], ["O", 0.0144, 0.5908, 0.9011], ["Sc", 0.4906, 0.3174, 0.9336], ["O", 0.1737, 0.3604, 0.7796], ["O", 0.6736, 0.3582, 0.9563], ["O", 0.865, 0.7102, 0.9042], ["Sc", 0.8363, 0.8266, 0.9359], ["O", 0.1738, 0.3315, 0.9551], ["Sc", 0.1609, 0.0158, 0.6971], ["O", 0.2102, 0.5168, 0.843], ["Sc", 0.6677, 0.9835, 0.9365], ["O", 0.9895, 0.9927, 0.9582], ["Sc", 0.8022, 0.1205, 0.8116], ["O", 0.086, 0.6037, 0.7788], ["Zr", 0.0595, 0.1794, 0.7605], ["O", 0.2059, 0.1966, 0.7257], ["O", 0.642, 0.4525, 0.9044], ["O", 0.6665, 0.3421, 0.6696], ["O", 0.171, 0.8467, 0.6737], ["O", 0.8348, 0.1449, 0.9559], ["O", 0.4316, 0.3894, 0.7797], ["Sc", 0.2926, 0.2071, 0.872], ["O", 0.5129, 0.5075, 0.6733], ["O", 0.8139, 0.9627, 0.908], ["O", 0.8143, 0.3636, 0.8815], ["O", 0.7884, 0.271, 0.7221], ["O", 0.3759, 0.7185, 0.6748], ["Zr", 0.913, 0.4282, 0.7589], ["Sc", 0.7932, 0.3985, 0.8355], ["Sc", 0.1425, 0.9747, 0.8207], ["O", 0.1784, 0.8188, 0.8513], ["O", 0.1194, 0.1067, 0.9004], ["O", 0.8229, 0.6585, 0.96], ["Sc", 0.3388, 0.9938, 0.9404], ["O", 0.6999, 0.654, 0.7823], ["Zr", 0.5265, 0.6932, 0.7056], ["O", 0.9737, 0.8082, 0.7877], ["O", 0.4157, 0.3982, 0.8459], ["O", 0.6644, 0.8181, 0.6699], ["Sc", 0.2578, 0.5809, 0.7508], ["Sc", 0.8325, 0.9847, 0.6884], ["O", 0.1691, 0.0838, 0.7793], ["Sc", 0.3184, 0.4531, 0.8112], ["Zr", 0.1668, 0.6583, 0.9343], ["Zr", 0.971, 0.3209, 0.6948], ["O", 0.5113, 0.6596, 0.8983], ["O", 0.997, 0.8453, 0.7259], ["Sc", 0.1319, 0.8227, 0.7599], ["Sc", 0.7319, 0.0646, 0.7464], ["O", 0.845, 0.6529, 0.6706], ["O", 0.0003, 0.5615, 0.8403], ["Sc", 0.7647, 0.166, 0.8747], ["Zr", 0.8238, 0.5248, 0.9281], ["O", 0.3986, 0.1233, 0.9016], ["Sc", 0.3148, 0.3493, 0.6948], ["Zr", 0.3664, 0.8704, 0.7049], ["O", 0.3535, 0.1608, 0.9608], ["Zr", 0.5649, 0.5325, 0.8731], ["Zr", 0.833, 0.8105, 0.7539], ["Sc", 0.5938, 0.1886, 0.702], ["O", 0.7597, 0.5649, 0.8472], ["O", 0.938, 0.1384, 0.7207], ["O", 0.5061, 0.9941, 0.9584], ["O", 0.4269, 0.7591, 0.7323], ["O", 0.9681, 0.2348, 0.8908], ["O", 0.6229, 0.7025, 0.8438], ["O", 0.0683, 0.4334, 0.7308], ["O", 0.6713, 0.8287, 0.9588], ["O", 0.9575, 0.8641, 0.8478], ["Sc", 0.3446, 0.178, 0.7557], ["O", 0.9883, 0.5236, 0.9578], ["O", 0.8517, 0.5385, 0.7272], ["O", 0.5546, 0.0206, 0.7246], ["O", 0.4793, 0.4751, 0.9586], ["O", 0.7193, 0.8793, 0.7264], ["O", 0.1963, 0.5152, 0.9073], ["O", 0.4801, 0.0248, 0.6713], ["O", 0.311, 0.1793, 0.6718], ["O", 0.2851, 0.8355, 0.9084], ["O", 0.1326, 0.135, 0.8412], ["O", 0.2734, 0.8867, 0.7938], ["Zr", 0.4833, 0.0457, 0.8055], ["O", 0.5424, 0.3324, 0.7244], ["Sc", 0.5879, 0.8371, 0.8664], ["Zr", 0.6158, 0.4539, 0.7658], ["O", 0.8251, 0.15, 0.6689], ["O", 0.9119, 0.2922, 0.8372], ["O", 0.3374, 0.632, 0.7931], ["O", 0.3618, 0.509, 0.7219], ["O", 0.2927, 0.9984, 0.7286], ["Sc", 0.792, 0.7284, 0.8223], ["Sc", 0.02, 0.164, 0.9323], ["Sc", 0.0147, 0.6695, 0.697], ["O", 0.6277, 0.0119, 0.7861], ["O", 0.889, 0.2385, 0.7732], ["O", 0.4376, 0.859, 0.842], ["O", 0.5827, 0.9966, 0.893], ["O", 0.5048, 0.1927, 0.7785], ["O", 0.6567, 0.6212, 0.7272], ["Sc", 0.9668, 0.0389, 0.87], ["O", 0.8749, 0.9961, 0.7759], ["O", 0.3795, 0.3739, 0.9033], ["Zr", 0.3574, 0.5132, 0.9295], ["O", 0.996, 0.4984, 0.672], ["Zr", 0.042, 0.4358, 0.8735], ["Zr", 0.6873, 0.5052, 0.6954], ["Zr", 0.3758, 0.9586, 0.873], ["O", 0.3212, 0.645, 0.9586], ["O", 0.7668, 0.4256, 0.7882], ["O", 0.1489, 0.3369, 0.672], ["O", 0.1807, 0.8236, 0.9606]]}, "definitions": "The barrier for holes is the channel's valence edge less the insulator's, and that for electrons is the insulator's conduction edge less the channel's. By our own rule, the glass's valence edge passes over one filled level for every 20 anions, which in oxides usually puts it 0.2 to 0.7 eV under the highest, and with nitrogen can put it further. Its conduction edge passes over up to as many empty levels that are spread over fewer than ten atoms.", "run_times": ["r²SCAN and HSE06 on the channel's crystal (4 atoms): 11 s on 16 vCPUs (Intel Xeon).", "melt, quench and vibrations of the glass with PET-MAD, 6 runs (108 atoms): 1,836 to 2,384 s each on 4 vCPUs (AMD EPYC).", "r²SCAN relaxation of the glass in the DFT code, 6 runs (108 atoms): 117 to 609 s each on 16 vCPUs (AMD EPYC, Intel Xeon).", "levels of the glass in the DFT code, once with HSE06 and twice with dielectric-dependent PBE0, 6 runs (108 atoms): 247 to 283 s each on 16 vCPUs (AMD EPYC).", "melt and quench of the insulator on the channel with PET-MAD, 10 runs (285 atoms): 759 to 3,774 s each on 16 vCPUs (AMD EPYC, Intel Xeon).", "r²SCAN relaxation of the stack in the DFT code, 10 runs (375 atoms): 328 to 643 s each on 16 vCPUs (AMD EPYC, Intel Xeon)."]}